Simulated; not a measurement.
{"formula": "Ga2TiO5", "space_group": "Cmcm", "property": "refractive index and optical absorption", "method": {"name": "r²SCAN by independent particles, moved to HSE06's gap, without excitons, local fields, phonons or spin–orbit coupling", "program": "dft", "known_error": "In our tests on 54 crystals with direct gaps over 1.2 eV, it missed the refractive index measured below the gap by 3% on average, while Abbe numbers were about a quarter too high, and absorption near the edge was often only half the measured."}, "notes": ["The onsets share the error of HSE06's gap. In our tests on 35 oxides of early transition metals to which it gave over 4 eV, HSE06's gap was always wider than the measured one, mostly an edge of absorption, by 1.0 eV on average.", "The remaining notes are on the crystal's structure and ground state.", "In a wide-gap oxide of Ti, V, Nb, Ta, Mo or W, the gap in r²SCAN is typically 0 to 15% below the measured edge of absorption, by our tests."], "structure": {"cell": {"a": 3.618, "b": 9.808, "c": 9.999}, "sites": [["Ga", "8f", 0, 0.1375, 0.0577], ["Ti", "4c", 0, 0.8217, 0.25], ["O", "4c", 0, 0.2507, 0.25], ["O", "8f", 0, 0.0459, 0.6186], ["O", "8f", 0, 0.3076, 0.5751]], "relaxed_in": "r²SCAN", "starting_structure": "a calculated one from the Materials Project"}, "values": {"refractive_index_at_long_wavelengths": 2.0, "electronic_permittivity": 4.02, "refractive_index_at_589_nm": 2.05, "refractive_index_at_589_nm_by_polarisation": {"along a": 2.03, "along b": 2.05, "along c": 2.08}, "birefringence_at_long_wavelengths": 0.044, "birefringence_at_589_nm": 0.048, "abbe_number": 30, "onset_of_direct_absorption_at_1_per_μm_eV": 5.03, "onset_above_band_gap_eV": 0.39, "onset_of_direct_absorption_at_10_per_μm_eV": 5.14, "direct_absorption_at_589_nm_per_μm": 0, "efficiency_of_an_ideal_solar_cell_0.5_μm_thick_by_direct_absorption_percent": 0.0}, "ground_state": {"method": "r²SCAN", "program": "dft", "energy_above_hull_meV_per_atom": 43, "magnetic_order": "none"}, "notes_on_the_results": {"notes": ["Every transition is moved up by 1.25 eV, which makes the least direct gap 4.72 eV, as in HSE06. The band gap in HSE06 is 4.63 eV, and without phonons nothing is absorbed between the two.", "The transition across r²SCAN's least direct gap, at Γ, is forbidden or nearly so: its Kane energy 2|p|²/m is under 0.01 eV. The first transition at that point whose mean Kane energy is 1 eV or more lies 1.31 eV higher.", "Direct absorption that is under 1 per μm, but can still matter in a thick piece, begins at the least direct gap of 4.72 eV.", "The polarisations' onsets lie close together: their spread, from where one reaches 1 per μm to where all do, is 0.07 eV.", "Up to 12 eV, the mean ε₂, smoothed, has peaks of 4.9 at 5.9 eV and 6.4 at 8.0 eV."]}, "run_times": {"this_property": ["HSE06 single point with band energies (16 atoms, 30 k-points, bands at 6 k-points): 16 s on 16 vCPUs (AMD EPYC).", "r²SCAN single point with independent-particle optics, 2 runs (16 atoms, 96 k-points): 16 s (1 k-point for the optics, 34 empty bands) and 4.0 min (52 empty bands) on 4 vCPUs.", "Together these used 21 vCPU-minutes."]}}